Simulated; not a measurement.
{"formula": "C24H22FeN4O2", "space_group": "P-1", "property": "Mössbauer parameters", "of": {"nucleus": "57Fe"}, "method": {"name": "r²SCAN+rVV10", "program": "dft", "known_error": "In our tests its isomer shifts missed 37 measured ones by 0.07 mm/s on average, and its splittings were typically a quarter off, but far more in FeSi, FeP and FeSe and where d orbitals are nearly degenerate."}, "notes": ["The parameters are for atoms at rest. Velocities are for the γ ray of 14.41 keV. The splitting has the sign of eQVzz, for the excited level's tabulated quadrupole moment Q of +160 mb (Stone, IAEA, INDC(NDS)-0833, 2021).", "The isomer shift is against α-iron, at room temperature, from the density at the nucleus by a straight line that is fitted to the measured shifts of 37 sites.", "The remaining notes are on the crystal's structure and ground state.", "In a crystal of molecules, the gap in r²SCAN+rVV10 was typically 35 to 45% narrower than by G₀W₀ in our tests."], "values": {"sites": {"Fe": {"isomer_shift_mm_per_s": 0.41, "quadrupole_splitting_mm_per_s": 1.94, "Vzz_1e21_V_per_m2": 11.6, "asymmetry": 0.15, "Vzz_axis": "at 35° to its shortest bond (to C)"}}}, "structure": {"cell": {"a": 6.317, "b": 7.755, "c": 9.729, "alpha": 84.7, "beta": 88.94, "gamma": 85.15}, "sites": [["N", "2i", 0.0527, 0.8865, 0.3684], ["N", "2i", 0.2757, 0.3377, 0.6846], ["H", "2i", 0.0621, 0.1785, 0.6731], ["H", "2i", 0.0661, 0.6618, 0.1273], ["H", "2i", 0.0853, 0.6948, 0.5296], ["H", "2i", 0.1769, 0.4731, 0.3478], ["H", "2i", 0.181, 0.5396, 0.803], ["H", "2i", 0.2337, 0.269, 0.0686], ["H", "2i", 0.2528, 0.8654, 0.5385], ["H", "2i", 0.3216, 0.0052, 0.7967], ["H", "2i", 0.4069, 0.8312, 0.0442], ["H", "2i", 0.4004, 0.1494, 0.5617], ["H", "2i", 0.475, 0.3254, 0.2222], ["Fe", "1a", 0, 0, 0], ["C", "2i", 0.005, 0.8908, 0.819], ["C", "2i", 0.0763, 0.2243, 0.0726], ["C", "2i", 0.0823, 0.739, 0.0302], ["C", "2i", 0.1253, 0.0286, 0.2984], ["C", "2i", 0.1868, 0.7813, 0.4693], ["C", "2i", 0.2159, 0.924, 0.8562], ["C", "2i", 0.2626, 0.8298, 0.9863], ["C", "2i", 0.3122, 0.4802, 0.7453], ["C", "2i", 0.3297, 0.5281, 0.3378], ["C", "2i", 0.3628, 0.6788, 0.3985], ["C", "2i", 0.435, 0.2619, 0.6136], ["C", "2i", 0.4948, 0.4464, 0.2654], ["O", "2i", 0.2908, 0.0897, 0.3289]], "relaxed_in": "r²SCAN+rVV10", "starting_structure": "a measured one from the Crystallography Open Database"}, "ground_state": {"method": "r²SCAN+rVV10", "program": "dft", "energy_above_hull_meV_per_atom": 198, "magnetic_order": "none"}, "notes_on_the_results": {"notes": ["By Löwdin's projections, Fe's d orbitals hold 6.88 electrons, and dxy + dx²−y² − (dxz + dyz)/2 − dz² is +0.64, with z along the axis of Vzz. These counts move charge from anions to cations, so they compare only between sites with like neighbours, and to about 0.03 electron. A positive imbalance makes Vzz more positive, but uneven p orbitals, which aren't counted, often outweigh it.", "The remaining notes are on the crystal's structure and ground state.", "Its volume ends 5% smaller than in the measured structure from which it began. The calculation leaves out thermal and zero-point expansion."]}, "run_times": {"this_property": ["r²SCAN+rVV10 single point with electric field gradients (53 atoms, 80 k-points): 26 s on 16 vCPUs (AMD EPYC).", "r²SCAN+rVV10 single point (53 atoms, 80 k-points): 32 s on 16 vCPUs (AMD EPYC).", "Together these used 15 vCPU-minutes."]}}